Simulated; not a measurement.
{"property": "formation energy and charge levels of a defect in a 2D semiconductor or insulator", "host": "monolayer phosphorene (black phosphorus)", "formula": "P", "defect": "C on a site of P beside C on a site of P across the layer", "symbol": "C_P–C_P(across)", "series": ["Atoms on a site of P, beside another of the same across the layer, in monolayer phosphorene, with what is put in changing", "Monolayers with C on the site of an atom beside C on the site of an atom across the layer, with the host changing"], "method": "Plane-wave PAW DFT in our DFT code, on a free-standing monolayer that repeats only in its plane, with no symmetry and no vibrations. r²SCAN+rVV10 made 78 rough relaxations in a cell of 48 sites at one k-point, from different sites, remade bonds, random moves and net spins, and from the lowest neutral shapes among 120 relaxations in a learned potential. The search had no starts from the learned potential PET-MAD. In 3,051 other cases its starts gave a neutral form over 0.1 eV (4% of a typical gap) below the other first starts' in 1.0%, and such a form of another defect in 2.4%. That test covered only neutral states. r²SCAN+rVV10 relaxed the lowest few at each charge in the main cell of 144 sites at Γ, and HSE06, which has no dispersion here, relaxed the lowest few of those, and each charge's shape at the next. r²SCAN+rVV10 also tried HSE06's lowest. rev-vdW-DF2 relaxed only r²SCAN+rVV10's lowest, or failing that HSE06's. Each of these three functionals has its own lattice, which is held. Forces were brought under 0.025 eV/Å. The charges from −2 to +2 were tried. The screened hybrid is a single point on HSE06's structure. It is r²SCAN with a share of exact exchange that follows the sheet's calculated screening, from 7% at short range to 100% at long range. Spin–orbit coupling is only in the values that name it, which are single points with any moment along the normal. Each listed charge's lowest state in the main cell was tested by our DFT code's search for lower electronic states. A charged cell is corrected to a lone defect by our own form of the dielectric-slab correction (after Komsa and others, Phys. Rev. X 4, 031044), with r²SCAN+rVV10's static polarisabilities and the far atoms' potentials.", "lab_check_and_known_error": "This kind missed its lab check for levels, sites and ionisation energies, and passed it for the type of doping. The levels were measured by tunnelling in Mo and W dichalcogenides on substrates, while these sheets are free, and are themselves uncertain by 0.1 to 0.35 eV. With spin–orbit shifts added, HSE06's one-electron levels missed 21 measured depths by 0.30 eV on average (14% of the gap, against a mark of 10%), mostly by being shallower, and ordered 87% of clearly different pairs rightly. Its charge transition levels missed 12 by 0.29 eV (15%), the screened hybrid's by 0.27 (14%), and both ordered only 55% rightly. HSE06 had the measured type of doping in 24 of 26 cases, and the site, shape or spin in 10 of 14, some of them measured on thicker crystals, and two hosts' ionisation energies missed by 3% on average. Before doubtful measurements were set aside those were 25 of 29, 10 of 15 and, for three hosts, 6%. No formation energy was checked against a measurement. In r²SCAN+rVV10, and mostly in Mo and W dichalcogenides, a cell about twice as large moved formation energies and levels by 0.02 eV on average (under 1% of the mean energy or gap), though a shallow carrier's can move by 0.2. In that functional VASP repeated 49 formation energies to 0.02 eV on average (0.7% of their mean size), and 99 levels to under 0.01 eV (0.3% of the gap). In 59 cases from across this kind, a search with three times the starts found an HSE06 state that was over 0.1 eV lower (4% of a typical gap) at 10 of 195 charges, by up to 0.85 eV, though at none in a Mo or W dichalcogenide.", "definitions": "A defect counts as named while its guests stay near their sites and no other atom leaves its own by most of a bond. Other defects of the same atoms, such as swaps, weren't searched in full. Charge transition levels are thermodynamic, between the lowest shapes and spins found at each charge, and include the weakly screened energy of charging a sheet in vacuum. Of the band gaps, only the screened hybrid's and G₀W₀'s have that energy too, so a level just beyond another method's edge (a negative depth) can be inside a free sheet's gap. The screened hybrid's depths can be a few tenths of an eV too large, as its gap is mostly wider than G₀W₀'s and lacks spin–orbit coupling. A substrate or a dielectric would narrow the gap, and make donors and acceptors shallower. A carrier spreads over the cell if its mean weight on the outer half of the atoms is over 60% of that on all. A charge that is only such a carrier isn't counted, and a method that doesn't hold a charge has no value for its levels. A defect that is positive at mid-gap acts as a donor, and one that is negative as an acceptor, while a neutral one may still be a deep trap. There two charges are given where a level lies within 0.1 eV, and a neutral defect's spread carrier counts as given up. The screening length is 2π times the in-plane polarisability. One-electron levels are Kohn–Sham eigenvalues above that method's valence band, aligned by the far atoms with no charge correction. They're among the ten bands on either side of the last filled one, less those that spread over the cell. Without spin or spin–orbit coupling each holds two electrons. HSE06's solid reservoirs have r²SCAN+rVV10's cells, which are scaled to its own minimum unless they hold layers, chains or molecules. In a limit that is rich in one of the host's elements, the monolayer sets the other's, and no further compound is considered. A method in which the monolayer is unstable against its elements has no such limits. Heights count from the bent sheet, and nearest atoms are in Å from the defect's middle, with z along the normal. Moments are Hirshfeld's. A small v is a vacancy.", "notes": ["At the charge +2, r²SCAN+rVV10 didn't hold a further hole at the defect.", "At the charge +1, r²SCAN+rVV10 didn't hold a further hole at the defect.", "In HSE06 the level to the charge -2 lies well inside the conduction band, and isn't listed."], "host_values": {"lattice_constants_Å": {"HSE06": [3.284, 4.583], "r²SCAN+rVV10": [3.288, 4.587], "rev-vdW-DF2": [3.309, 4.541]}, "bonds_in_HSE06_Å": {"P–P": [2.2, 2.23]}, "band_gap_eV": {"HSE06": 1.6, "screened hybrid": 2.15, "r²SCAN+rVV10": 1.03, "rev-vdW-DF2": 0.78, "r²SCAN+rVV10 with spin–orbit coupling": 1.03, "G₀W₀ from r²SCAN, on HSE06's structure": 2.18}, "valence_band_from_the_vacuum_eV": {"HSE06": -5.46, "screened hybrid": -5.76, "r²SCAN+rVV10": -5.2, "rev-vdW-DF2": -5.16, "r²SCAN+rVV10 with spin–orbit coupling": -5.2}, "static_screening_length_in_r²SCAN+rVV10_Å": 32.4}, "formation_energy_when_neutral_eV": {"from graphite and black P": {"HSE06": 2.27, "r²SCAN+rVV10": 2.23, "rev-vdW-DF2": 2.04}, "with P from the monolayer itself": {"HSE06": 2.28, "r²SCAN+rVV10": 2.41, "rev-vdW-DF2": 2.25}}, "energy_to_part_it_into_its_two_neutral_defects_eV": {"HSE06": 1.79, "r²SCAN+rVV10": 1.49, "rev-vdW-DF2": 1.57}, "charge_with_the_Fermi_level_at_mid_gap": {"HSE06": "0", "screened hybrid": "0", "r²SCAN+rVV10": "0", "rev-vdW-DF2": "0"}, "charges_stable_within_the_gap": {"HSE06": [0], "screened hybrid": [0]}, "charge_transition_levels": [{"transition": "(0/-1)", "caution": "Some of these results are doubtful; see the notes after them.", "from_the_vacuum_eV": {"HSE06": -3.48, "screened hybrid": -3.59, "r²SCAN+rVV10": -3.65, "r²SCAN+rVV10 with spin–orbit coupling": -3.65}, "above_the_valence_band_eV": {"HSE06": 1.98, "screened hybrid": 2.17, "r²SCAN+rVV10": 1.54, "r²SCAN+rVV10 with spin–orbit coupling": 1.54}, "below_the_conduction_band_eV": {"HSE06": -0.38, "screened hybrid": -0.02, "r²SCAN+rVV10": -0.51, "r²SCAN+rVV10 with spin–orbit coupling": -0.51}, "notes_on_the_results": {"caution": ["At the charge -1 the carrier is lower when spread over the cell in HSE06 and r²SCAN+rVV10, where a higher state that holds it is counted."]}}], "agreement_of_the_methods": "HSE06, r²SCAN+rVV10 and rev-vdW-DF2 agree on the sign of the formation energy from the elements, and span 0.23 eV, or 10% of the largest. HSE06, screened hybrid, r²SCAN+rVV10 and rev-vdW-DF2 agree on its charge at mid-gap. From the vacuum, the 3 functionals' (0/-1) levels span 0.17 eV, or 11% of HSE06's gap.", "states": [{"charge": 0, "method": "HSE06", "net_spin_μB": 0, "structure": "One C lies 1.04 Å inwards and 0.79 Å sideways from a site of P, with 1 C at 1.36 Å and 2 P at 1.85 Å. From it, that site's other neighbours are 1 P at 2.75 Å. One C lies 1.04 Å inwards and 0.79 Å sideways from a site of P, with 1 C at 1.36 Å and 2 P at 1.85 Å. A site of P is empty, and around it P–P is 3.05 Å, against 3.28 Å in the perfect sheet. The two sites are 2.24 Å apart. The sheet bends by 0.3 Å across the cell. The C and the other C are 1.36 Å apart.", "Bader_charges_e": ["C -1.05", "C -1.05"], "one_electron_levels_in_the_gap_eV": {"HSE06": [], "r²SCAN+rVV10 with spin–orbit coupling": []}, "nearest_atoms": ["C 0.68 0.00 0.00", "C -0.68 0.00 0.00", "P 1.52 1.49 0.71", "P 1.52 -1.49 -0.70", "P -1.52 -1.49 -0.70", "P -1.52 1.49 0.70", "P -3.43 -0.44 -1.01", "P -3.43 0.44 1.01", "P 3.43 -0.43 -1.01", "P 3.43 0.44 1.01", "P 1.67 2.60 -1.25", "P -1.67 -2.60 1.25", "P -1.67 2.60 -1.25", "P 1.67 -2.60 1.26"], "next_states_found": [{"higher_by_eV": {"HSE06": 0.32}, "net_spin_μB": 0, "structure": "One C lies 0.72 Å inwards and 0.21 Å sideways from a site of P, with 1 C at 1.36 Å and 2 P at 1.87 Å. One C lies 0.72 Å inwards and 0.21 Å sideways from a site of P, with 1 C at 1.36 Å and 2 P at 1.87 Å. Around a taken site of P, P–P has closed from 3.28 to 2.84 Å. Around a taken site of P, P–P has closed from 3.28 to 2.84 Å. The two sites are 2.24 Å apart. The sheet bends by 0.2 Å across the cell. The C and the other C are 1.36 Å apart."}]}, {"charge": -1, "method": "HSE06", "net_spin_μB": 1, "structure": "One C lies 0.66 Å inwards and 0.19 Å sideways from a site of P, with 1 C at 1.40 Å and 2 P at 1.82 Å. One C lies 0.66 Å inwards and 0.19 Å sideways from a site of P, with 1 C at 1.40 Å and 2 P at 1.82 Å. Around a taken site of P, P–P has closed from 3.28 to 2.77 Å. Around a taken site of P, P–P has closed from 3.28 to 2.77 Å. The two sites are 2.24 Å apart. The sheet bends by 0.1 Å across the cell. The C and the other C are 1.41 Å apart.", "largest_moments_μB": ["C 0.14", "C 0.14"], "Bader_charges_e": ["C -1.20", "C -1.20"], "one_electron_levels_in_the_gap_eV": {"HSE06": ["0.00: up, filled, 100% on P", "1.16: up, filled, 73% on P, 27% on C", "0.01: down, filled, 100% on P"], "r²SCAN+rVV10 with spin–orbit coupling": ["0.94: filled"]}, "charge_correction_eV": 0.61, "nearest_atoms": ["C 0.00 0.61 0.34", "C 0.00 -0.61 -0.37", "P 1.39 1.68 0.84", "P 1.39 -1.68 -0.87", "P -1.39 -1.68 -0.87", "P -1.39 1.68 0.84", "P -1.63 -2.67 1.15", "P 1.64 2.67 -1.17", "P 1.64 -2.67 1.15", "P -1.64 2.68 -1.17", "P 3.21 -0.40 -1.03", "P 3.21 0.40 1.01", "P -3.21 -0.40 -1.03", "P -3.21 0.40 1.01"]}], "lowest_neutral_shapes_of_the_search": [{"method": "r²SCAN+rVV10, roughly, in the small cell", "above_the_lowest_eV": 0.0, "net_spin_μB": 0, "structure": "One C lies 1.05 Å inwards and 0.79 Å sideways from a site of P, with 1 C at 1.37 Å and 2 P at 1.85 Å. From it, that site's other neighbours are 1 P at 2.76 Å. One C lies 1.05 Å inwards and 0.80 Å sideways from a site of P, with 1 C at 1.37 Å and 2 P at 1.85 Å. From it, that site's other neighbours are 1 P at 2.76 Å. The two sites are 2.25 Å apart. The sheet bends by 0.2 Å across the cell. The C and the other C are 1.36 Å apart."}, {"method": "r²SCAN+rVV10, roughly, in the small cell", "above_the_lowest_eV": 0.35, "net_spin_μB": 0, "structure": "One C lies 0.72 Å inwards and 0.20 Å sideways from a site of P, with 1 C at 1.37 Å and 2 P at 1.87 Å. One C lies 0.72 Å inwards and 0.20 Å sideways from a site of P, with 1 C at 1.37 Å and 2 P at 1.87 Å. Around a taken site of P, P–P has closed from 3.29 to 2.87 Å. Around a taken site of P, P–P has closed from 3.29 to 2.87 Å. The two sites are 2.25 Å apart. The C and the other C are 1.36 Å apart."}, {"method": "r²SCAN+rVV10, roughly, in the small cell", "above_the_lowest_eV": 1.83, "net_spin_μB": 0, "structure": "One P lies 0.05 Å inwards and 1.00 Å sideways from a site of P, with 1 C at 1.80 Å and 2 P at 2.32 Å. From it, that site's other neighbours are 1 P at 3.01 Å. One C lies 0.76 Å inwards and 1.13 Å sideways from a site of P, with 1 C at 1.37 Å and 2 P at 1.80 and 1.94 Å. From it, that site's other neighbours are 1 P at 3.51 Å. One C lies 0.66 Å inwards and 0.64 Å sideways from a site of P, with 1 C at 1.37 Å and 2 P at 1.88 Å. Around a taken site of P, P–P has closed from 3.29 to 2.89 Å. The sheet bends by 0.1 Å across the cell. The C and the other C are 1.36 Å apart."}], "run_times": ["r²SCAN+rVV10 single point in our DFT code (48 atoms): 12 s on 4 vCPUs (AMD EPYC).", "r²SCAN+rVV10 rough relaxations of the search, up to eight in turn, in our DFT code, 14 runs (48 atoms): 65 to 897 s each on 4 vCPUs (AMD EPYC 9755).", "relaxations with a learned potential, and not DFT (48 atoms): 5 s on one shared H100.", "r²SCAN+rVV10 single point in our DFT code, 5 runs (144 atoms): 32 to 200 s each on 16 vCPUs (AMD EPYC, AMD EPYC 9755).", "r²SCAN+rVV10 relaxation in our DFT code, 9 runs (144 atoms): 188 to 711 s each on 16 vCPUs (AMD EPYC 9755).", "HSE06 single point in our DFT code (144 atoms): 13 s on one H200.", "HSE06 relaxation in our DFT code, 5 runs (144 atoms): 12 to 25 s each on one H100.", "HSE06 search for a lower electronic state in our DFT code, 3 runs (144 atoms): 26 to 34 s each on one H100.", "r²SCAN+rVV10 search for a lower electronic state in our DFT code, 3 runs (144 atoms): 319 to 1,138 s each on 16 vCPUs (AMD EPYC 9755).", "screened hybrid single point in our DFT code (144 atoms): 35 s on one H200.", "screened hybrid single point with a search for a lower electronic state in our DFT code, 3 runs (144 atoms): 37 to 87 s each on one H100.", "rev-vdW-DF2 single point in our DFT code (144 atoms): 20 s on 16 vCPUs (AMD EPYC).", "rev-vdW-DF2 relaxation with a search for a lower electronic state in our DFT code, 3 runs (144 atoms): 176 to 338 s each on 16 vCPUs (AMD EPYC 9755).", "r²SCAN+rVV10 spin–orbit single point in our DFT code (144 atoms): 10 s on one H100.", "r²SCAN+rVV10 spin–orbit single point with a search for a lower electronic state in our DFT code, 3 runs (144 atoms): 15 to 36 s each on one H100."]}